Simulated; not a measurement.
{"formula": "C14H26MnO20S2", "space_group": "P-1", "property": "magnetic ordering temperature, exchange couplings and magnons", "method": {"name": "r²SCAN+U+rVV10 (U = 1.7 eV on Mn) fit to collinear orders' energies, with a classical Monte Carlo", "program": "The DFT code and UppASD 6.0.2", "known_error": "On oxides and fluorides with a U it was mostly too low, and came within a quarter of the measured ordering temperature for 7 of 9 in our first test but only 1 of 11 in a second, where it gave 0.1 to 2 times the measured one, and it was far too high for a ferromagnetic iodide."}, "notes": ["These values belong to the calculated collinear order, which may well not be the real one, and another order would have others.", "The couplings are from the energies of collinear orders, with the relaxed crystal held. 14 runs were made, in cells of up to 126 atoms. The k-meshes have 8 to 16 points.", "The remaining notes are on the crystal's structure and ground state.", "In our tests on oxides of divalent Mn or Ni, the gap in r²SCAN with a U was mostly too narrow, by up to 1.8 eV.", "r²SCAN+U+rVV10 can choose the wrong magnetic order, or give one to a crystal that really has none."], "caution": "The crystal's structure or ground state is in some doubt; see the notes after the results.", "structure": {"cell": {"a": 6.901, "b": 6.966, "c": 13.748, "alpha": 92.46, "beta": 90.05, "gamma": 118.7}, "sites": [["Mn", "1a", 0, 0, 0], ["H", "2i", 0.0919, 0.7295, 0.3486], ["H", "2i", 0.1141, 0.1427, 0.8135], ["H", "2i", 0.0917, 0.2101, 0.3864], ["H", "2i", 0.1301, 0.9234, 0.82], ["H", "2i", 0.14, 0.6594, 0.5805], ["H", "2i", 0.2108, 0.4566, 0.0737], ["H", "2i", 0.1988, 0.4399, 0.9614], ["H", "2i", 0.2972, 0.1703, 0.6163], ["H", "2i", 0.3122, 0.8959, 0.0875], ["H", "2i", 0.336, 0.3237, 0.2447], ["H", "2i", 0.3639, 0.722, 0.2087], ["H", "2i", 0.424, 0.151, 0.0872], ["H", "2i", 0.4608, 0.2226, 0.8692], ["C", "2i", 0.2603, 0.2405, 0.3929], ["C", "2i", 0.3074, 0.6875, 0.5885], ["C", "2i", 0.3394, 0.219, 0.4834], ["C", "2i", 0.3536, 0.7585, 0.4128], ["C", "2i", 0.386, 0.6622, 0.6768], ["C", "2i", 0.397, 0.3019, 0.3138], ["C", "2i", 0.4415, 0.7448, 0.5076], ["O", "2i", 0.0593, 0.3253, 0.7526], ["O", "2i", 0.0623, 0.673, 0.7672], ["O", "2i", 0.1417, 0.3514, 0.0182], ["O", "2i", 0.1599, 0.0608, 0.8558], ["O", "2i", 0.1507, 0.7268, 0.4146], ["O", "2i", 0.207, 0.166, 0.5593], ["O", "2i", 0.294, 0.0177, 0.0636], ["O", "2i", 0.3282, 0.6102, 0.8625], ["O", "2i", 0.379, 0.7107, 0.1384], ["O", "2i", 0.4618, 0.795, 0.3374], ["S", "2i", 0.1982, 0.5651, 0.7721]], "relaxed_in": "r²SCAN+U+rVV10 (U = 1.7 eV on Mn)", "starting_structure": "a measured one from the Crystallography Open Database"}, "values": {"curie_temperature_K": null}, "ground_state": {"method": "r²SCAN+U+rVV10", "program": "dft", "energy_above_hull_meV_per_atom": 102, "magnetic_order": "ferromagnetic", "kind_of_order_is_decided_in_this_method": false}, "notes_on_the_results": {"notes": ["They are fitted to E = −Σ J e·e over pairs of unit vectors, so a positive J favours parallel spins. There are 4 couplings, out to 13.7 Å, which take in those of longer bonds. Of the couplings, 2 are too small to tell from none, and taken as none. The fit misses the energies by 0.00 meV per spin, where those energies span 0.01 meV per spin. The spins are Mn 5.0 μB, by the orders' net moments.", "No coupling reaches 0.01 meV, so its spins are as good as free, and there are no values.", "The remaining notes are on the crystal's structure and ground state.", "Its volume ends 5% smaller than in the measured structure from which it began. The calculation leaves out thermal and zero-point expansion.", "The magnetic order is undecided, since the lowest states are too close to rank with confidence."]}, "run_times": {"this_property": ["r²SCAN+U+rVV10 single point, 14 runs (126 atoms, spin-polarised): from 21 s to 50 s (both of those: 12 k-points) on 16 vCPUs, summing to 7.0 min."]}}